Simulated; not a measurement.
{"formula": "Na2WO4", "space_group": "Fd-3m", "property": "relaxed structure and ground state", "method": {"name": "r²SCAN+D3", "program": "dft", "in_general": "The crystal is relaxed with density functional theory in a plane-wave PAW code, using r²SCAN+D3, with spin. That is r²SCAN, a meta-GGA functional, with the D3(BJ) correction for dispersion forces. DFT starts from a learned potential's guess (PET-MAD or PET-OMat) where that lies near the starting structure, and from the starting structure too where the guess goes far. A few collinear magnetic orders are tried wherever a moment survives, and the relaxation keeps the starting symmetry unless such an order lowers it. All this is at 0 K, for perfectly ordered crystals, without zero-point energy, spin–orbit coupling or a Hubbard U. D3 adds an attraction between pairs of atoms, whose strength goes by their elements and their numbers of neighbours. It is used with Becke–Johnson damping and without its three-body term. D4 has one, but its pair terms differ too, since they depend on charges and have other fitted numbers. In the binding between layers, chains or molecules, that difference outweighed the triples in about half of 38 crystals that we compared. For some elements the pairs' strength can change abruptly with the number of neighbours, which put steps of up to 75 meV per atom in the energies of their measured crystals as we scaled the cells. Such steps turned up with Cr, Mn, Fe, Co, Ni, Ge, Mo, Tc, Ru, Pd, In, Sn, W, Re, Tl and Pb, though seldom with some of them."}, "notes": ["The dispersion term of r²SCAN+D3 can change abruptly with an atom's number of neighbours. As we scaled measured crystals' cells, this put steps of up to 8 meV per atom in the energies of some with W. We didn't check this crystal or its elements' references for such a step. One could make its cell and energy wrong."], "structure": {"origin_choice": 2, "cell": {"a": 9.035}, "sites": [["Na", "16c", 0, 0, 0], ["W", "8b", 0.375, 0.375, 0.375], ["O", "32e", 0.2611, 0.2611, 0.2611]], "relaxed_in": "r²SCAN+D3", "starting_structure": "a measured one from the Crystallography Open Database", "before_relaxation": {"space_group": "Fd-3m", "origin_choice": 2, "cell": {"a": 9.13}, "sites": [["Na", "16c", 0, 0, 0], ["W", "8b", 0.375, 0.375, 0.375], ["O", "32e", 0.2622, 0.2622, 0.2622]]}}, "values": {"volume_Å3_per_atom": 13.17, "density_g_per_cm3": 5.29, "formation_energy_eV_per_atom": -2.359, "band_gap_eV": 5.73, "least_direct_gap_eV": 5.76, "magnetic_order": "none"}, "measured": ["Measured at 298 K: a = 9.130 Å (Fortes, Acta Crystallographica E, 2015; COD 2240656). The relaxed volume is 3.1% smaller. In the measured cell, the relaxed fractional coordinates put every atom within 0.02 Å of its measured place."], "notes_on_the_results": {"notes": ["Relaxed Na₂WO₄: space group Fd-3m, 14 atoms in the primitive cell, 13.17 Å³ per atom, 5.29 g/cm³", "Neighbours: Na has 6 O at 2.36 Å [NaO₆ octahedron, angles 85 to 95°]. W has 4 O at 1.78 Å [WO₄ tetrahedron]. O has 1 W at 1.78 Å and 3 Na at 2.36 Å. The shortest Na–Na distance is 3.19 Å, Na–W 3.75 Å and W–W 3.91 Å.", "Formation energy: −2.359 eV per atom, from bcc Na (space group Im-3m), bcc W (space group Im-3m) and O₂ molecules.", "Magnetism: no moments survive from a start with parallel spins.", "Band gap (r²SCAN+D3): 5.73 eV, indirect, from Γ to a point near k = (0.6, 0, 0). The least direct gap is 5.76 eV, at Γ. Here k is in the reciprocal axes of the conventional cell."]}, "run_times": {"this_calculation": ["r²SCAN+D3 single point, 2 runs (14 atoms): 5 s (6×6×6 k-mesh) and 8 s (4×4×4 k-mesh, spin-polarised) on 4 vCPUs.", "r²SCAN+D3 relaxation (14 atoms, 4×4×4 k-mesh, 4 steps): 15 s on 4 vCPUs (Intel Xeon).", "r²SCAN+D3 single point with band energies, 2 runs (14 atoms, 4×4×4 k-mesh): 5 s (bands at 8 k-points) and 6 s (bands at 33 k-points) on 4 vCPUs.", "s-dftd3, D3 dispersion energies at several volumes (14 atoms): 1 s on 4 vCPUs (AMD EPYC).", "Together these used 2.7 vCPU-minutes."]}}